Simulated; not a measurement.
{"formula": "CePO4", "space_group": "P2_1/c", "property": "relaxed structure and ground state", "method": {"name": "LAK", "program": "VASP 6.6.1", "in_general": "The crystal is relaxed with density functional theory in VASP, a plane-wave PAW code, using LAK, a meta-GGA functional, with spin. DFT starts from a learned potential's guess (PET-MAD or PET-OMat) where that lies near the starting structure, and from the starting structure too where the guess goes far. A few collinear magnetic orders are tried wherever a moment survives, and the relaxation keeps the starting symmetry unless such an order lowers it. All this is at 0 K, for perfectly ordered crystals, without zero-point energy, spin–orbit coupling, a Hubbard U or long-range dispersion forces. VASP gives the energies, forces and stresses, and our own optimiser moves the atoms and the cell, with the stress corrected for the finite cutoff."}, "notes": ["Ce's 4f electrons are in the valence. Functionals often place such levels poorly, and we haven't tested LAK on them."], "caution": "Some of these results are doubtful; see the notes after them.", "values": {"volume_Å3_per_atom": 12.84, "density_g_per_cm3": 5.07, "formation_energy_eV_per_atom": -3.315, "band_gap_eV": 1.27, "least_direct_gap_eV": 1.27, "magnetic_order": "ferromagnetic", "net_spin_moment_μB_per_formula_unit": 1.0, "largest_atomic_spin_moment_μB": 0.96}, "structure": {"cell": {"a": 6.523, "b": 7.086, "c": 8.271, "beta": 126.31}, "sites": [["Ce", "4e", 0.1852, 0.1596, 0.2848], ["P", "4e", 0.3062, 0.6631, 0.195], ["O", "4e", 0.1167, 0.6698, 0.6177], ["O", "4e", 0.1927, 0.5081, 0.25], ["O", "4e", 0.3304, 0.605, 0.0276], ["O", "4e", 0.4213, 0.2142, 0.1292]], "relaxed_in": "LAK", "starting_structure": "a measured one from the Crystallography Open Database", "before_relaxation": {"space_group": "P2_1/c", "cell": {"a": 6.465, "b": 7.016, "c": 8.215, "beta": 126.52}, "sites": [["Ce", "4e", 0.1817, 0.1591, 0.2818], ["P", "4e", 0.3077, 0.6635, 0.1953], ["O", "4e", 0.1171, 0.668, 0.6189], ["O", "4e", 0.195, 0.5055, 0.2492], ["O", "4e", 0.3297, 0.6054, 0.0255], ["O", "4e", 0.416, 0.2164, 0.1268]]}}, "measured": ["Measured at an unlisted temperature: a = 6.465 Å, b = 7.016 Å, c = 8.215 Å and β = 126.52° (Ni et al., American Mineralogist 80, 21, 1995; COD 9001648). The relaxed volume is 2.9% larger. In the measured cell, the relaxed fractional coordinates put every atom within 0.04 Å of its measured place."], "notes_on_the_results": {"notes": ["Relaxed CePO₄: space group P2_1/c, 24 atoms in the primitive cell, 12.84 Å³ per atom, 5.07 g/cm³", "Neighbours: Ce has 9 O at 2.47 to 2.81 Å [1 more O at 3.24 Å]. P has 4 O (1 at 1.53, 2 at 1.54 and 1 at 1.55 Å). O1 has 1 P at 1.55 Å and 3 Ce (1 at 2.61, 1 at 2.68 and 1 at 2.81 Å). O2 has 1 P at 1.54 Å and 2 Ce at 2.49 and 2.54 Å. O3 has 1 P at 1.54 Å and 2 Ce at 2.49 and 2.59 Å. O4 has 1 P at 1.53 Å and 2 Ce at 2.47 and 2.55 Å.", "Formation energy: −3.315 eV per atom, from fcc Ce (space group Fm-3m, antiferromagnetic in LAK), black P (space group Cmce; measured enthalpies usually start from red P or else from white P, which lies higher) and O₂ molecules.", "Magnetism: undecided, since the lowest states are too close to rank with confidence. One has opposed spins and no net moment, and the results here are for another, which is ferromagnetic, with a net moment of 1.00 μB per formula unit (μ₀M = 0.151 T). The moments within atomic spheres, whose radii are about 0.4 of each atom's shortest bond and so grow with it, are Ce 0.96 μB.", "No state is clearly lower than this one, of those found from six collinear starts. On the structure relaxed from parallel spins, rougher runs with fewer k-points give the states these energies in meV per Ce, by the share of Ce–Ce pairs that are opposed: all at 4.13 Å, all at 4.16 Å, all at 4.33 Å and none at 5.42 Å, −136; all at 4.13 Å, none at 4.16 Å, all at 4.33 Å and all at 5.42 Å, −2.5; none at 4.13 Å, all at 4.16 Å, all at 4.33 Å and all at 5.42 Å, −0.9; parallel, 0. With each relaxed and with the full k-points, the best other state lies 0.3 meV per Ce lower. That is within these runs' error, and here parallel spins are shown. The list leaves out further states, from +22 up.", "The rougher runs and the final ones disagree by far more than their k-points explain, so they probably reached different fillings of the orbitals. So the differences from parallel spins in the list aren't couplings of the spins and aren't counted as such, and the order is in doubt.", "Band gap (LAK): 1.27 eV, direct, at the zone-boundary point k = (0.5, 0, 0). Both edges belong to the majority spin. Here k is in the reciprocal axes of the conventional cell."], "on_the_method": {"caveats": ["The rougher runs and the final ones disagree by far more than their k-points explain, so they probably reached different fillings of the orbitals. So the differences from parallel spins in the list aren't couplings of the spins and aren't counted as such, and the order is in doubt."]}}, "run_times": {"this_calculation": ["The learned potential PET-MAD, first guess at the structure, which DFT may not use (24 atoms): 14 s on 4 vCPUs (AMD EPYC).", "VASP, LAK single point, 6 runs (24 atoms, light settings): from 9.6 min (16 k-points) to 99 min (16 k-points, spin-polarised) on 4 vCPUs (AMD EPYC), summing to 5.7 h.", "VASP, LAK single point, 5 runs (spin-polarised): from 25 min (48 atoms, 8 k-points, light settings) to 2.6 h (48 atoms, 36 k-points) on 16 vCPUs, summing to 7.7 h.", "The learned potential PET-OMat, finite-difference Hessian to precondition DFT's relaxation, 2 runs: 15 s (24 atoms) and 22 s (48 atoms) on 4 vCPUs (AMD EPYC).", "VASP, LAK relaxation, 3 runs (spin-polarised): from 32 min (24 atoms, 3×3×3 k-mesh, 4 steps) to 1.9 h (48 atoms, 8 k-points, 3 steps) on 16 vCPUs, summing to 3.8 h.", "VASP, LAK single point with band energies (24 atoms, 72 k-points, bands at 108 k-points, spin-polarised): 62 min on 16 vCPUs (AMD EPYC).", "Together these used 224 vCPU-hours."]}}